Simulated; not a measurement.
{"property": "binding of a point defect to a dislocation", "host": "Si", "host_structure": "diamond-cubic", "dislocation": "Lomer edge dislocation", "burgers_vector": "1/2⟨110⟩, 3.85 Å long", "line": "⟨110⟩", "glide_plane": "{001}", "form": "5/7 ring (rings as seen along the line)", "defect": "Ge in place of Si", "series": ["Substitutes for Si, and its vacancy, at the Lomer edge dislocation in Si, by defect", "Ge in place of Si at the dislocations of Si, by dislocation", "Substitutional Ge at the Lomer edge dislocation in diamond-cubic elements, by host"], "definition": "The defect's energy in the perfect crystal less that at its best place found at the core, each over the same cell without it, so that a positive value means attraction. The defect is defined by the atoms added and removed, and may take any shape. The main value has the Fermi level at the middle of each method's own gap, and on each side the charge that HSE06 makes stable there, among those found. The cores' own bands keep their filling.", "cell": "A periodic cell of 560 atoms, 15.4 Å long along the line, has two straight dislocations of opposite sign. Each lies 19 Å from the nearest other, and the cell was strained to cancel its mean stress, except along the line. One dislocation takes the defect.", "method": "Plane-wave PAW DFT in our DFT code, at 0 K, with no vibrations or spin–orbit coupling. Every run has a cutoff of 330 eV (the middle of its fade, and below the program's default for many elements) and Gaussian smearing of 0.01 eV. r²SCAN relaxed the structures, at its own lattice. The values in HSE06 and a dielectric-dependent r²SCAN hybrid (8.5% exact exchange, which is 1/ε∞ in r²SCAN) are single points on those. Each supercell's energy follows our DFT code's search for lower electronic states, magnetic ones included. The reference is a perfect supercell of 576 atoms with the same length along the line. Forces are under 0.02 eV/Å, at the k-point (¼, ¼, ¼). Charged cells have Kumagai and Oba's correction, with r²SCAN's static permittivity (a mean of 11.7), and the two cells are aligned by the potential at the atoms farthest from the cores. A charge counts only where our own test finds its carriers bound to the defect, and not spread through the cell or along a core. A carrier that only a hybrid's own relaxation would trap is missed.", "search": "At the core the learned potential PET-MAD made 65 relaxations, from unlike sites and from random leaps. At each charge of the main search another learned potential relaxed 45 starts. DFT relaxed 9 structures: the lowest of those and some sites picked for their strain or bonding, and at other charges its own lowest and some with a bond opened. The perfect crystal was searched likewise, with 3 in DFT.", "known_errors": "This kind of calculation missed its small check against measurements. In Si, r²SCAN binds neutral O 44% and neutral B 90% more strongly than measured, and neutral Au 53% more weakly, though measurements average over sites. A weaker check of sites, mostly against images of nitride alloys, passed with 9 of 10: in eight cases in GaN, AlN and diamond (four from one experiment) r²SCAN puts the solute on the observed side of the core, as its size alone would, and in GaN it picks the dislocation that gathers more Al, but not the one that gathers more Mg. Binding energies in other hosts, and the charge levels, are unchecked. In 15 repeats, a cell with 1.8 times the atoms changed r²SCAN's binding by 0.025 eV (3%) on average, and by up to 0.08 eV (20%) for a charged dopant in GaAs. In 5, a longer line changed it by 0.016 eV (1%) on average. In 29 random cases, two searches from different seeds, one twice as wide and neither with exchanges of atoms, gave main values within 0.05 eV in 25. For a vacancy and an interstitial in SiC they differed by 0.6 and 0.7 eV (19 and 66%). In 6 cases the energy at some charge differed by over 0.1 eV, so the other charges and the levels are less sure. On 67 bindings in 14 semiconductors, r²SCAN in VASP differed by 0.024 eV (2%) on average, and at most by 0.18 eV (43%), for Cu in InP. That leaves out five in which VASP ended in another spin state, and those in which it gave no value. In 58 tests of r²SCAN, PBEsol and RPBE on small cells, these settings gave forces within 0.5% of those at 600 eV with the default cores.", "doubts": ["Some of these results are doubtful; see the notes after them."], "charge": {"at_the_core": 0, "in_the_perfect_crystal": 0}, "binding_energy_eV": {"r²SCAN": 0.2, "HSE06": 0.21, "dielectric-dependent r²SCAN hybrid": 0.2}, "agreement": "All find attraction. They span 0.01 eV, or 5% of their mean size.", "by_charge": {"+2": {"r²SCAN at the core": "leaves holes in a band", "r²SCAN in the perfect crystal": "leaves holes in a band"}, "0": {"r²SCAN at the core": "4 Si at 2.46–2.60 Å, 0.0 μB", "r²SCAN in the perfect crystal": "4 Si at 2.39 Å, 0.0 μB", "binding_eV": {"r²SCAN": 0.2, "HSE06": 0.21}}, "−2": {"r²SCAN at the core": "leaves electrons in a band", "r²SCAN in the perfect crystal": "leaves electrons in a band"}}, "charge_levels": {"about": "Transitions between the charges that count, in eV above the perfect crystal's valence edge, so with no shallow, hydrogen-like ones. HSE06 has only the charges that r²SCAN makes stable in or near its gap, at the core or in the crystal. The core's are given only within the window in which the clean core stays neutral, as judged by the clean array's bands and by opening a bond to trap two carriers.", "r²SCAN": {"crystal's_gap": 0.77, "in_the_perfect_crystal": "none found", "window": [0.21, 0.54], "at_the_core": "none found", "binding_eV_with_the_Fermi_level_at_the_window's_ends": [0.2, 0.2]}, "HSE06": {"crystal's_gap": 1.15, "in_the_perfect_crystal": "none found", "window": [0.23, 0.93], "at_the_core": "none found", "binding_eV_with_the_Fermi_level_at_the_window's_ends": [0.21, 0.21]}}, "by_place": {"about": "r²SCAN's binding at each unlike place that it relaxed, with the charge 0 there and in the perfect crystal. ", "columns": ["x from the core's middle (Å)", "y", "the clean site's volume (% over the crystal's)", "nearest atoms", "binding (eV)"], "rows": [[0.0, -3.1, 20.7, "4 Si at 2.46–2.60 Å", 0.2], [0.0, -4.6, 9.2, "4 Si at 2.46–2.49 Å", 0.11], [-2.2, -1.9, 10.8, "4 Si at 2.42–2.60 Å", 0.1], [-9.7, -7.5, -0.1, "4 Si at 2.37–2.41 Å", 0.0, "between the dislocations"], [0.0, 4.0, -10.9, "4 Si at 2.31–2.32 Å", -0.15]]}, "structures_in_r²SCAN": {"about": "Of the main states. Atoms are given in Å from the guest, with z along the line, and at the core y normal to {001}. The crystal's nearest neighbours are 2.36 Å apart. A Löwdin charge depends on its basis, and suits only a comparison of the two places.", "clean_core": {"period_ang": 3.85, "in_7.70_ang_of_line": {"rings_of_3_4_5_or_7_atoms": {"5": 4, "7": 4}, "atoms_without_their_four_usual_neighbours": {}}, "shortest_and_longest_bonds_ang": {"Si–Si": [2.27, 2.56]}, "least_and_greatest_bond_angle_deg": [96, 129]}, "at_the_core": {"ang_from_the_core's_middle": 3.1, "side": "away from the extra half-plane (stretched)", "clean_site's_Voronoi_volume_percent_over_the_crystal's": 20.7, "clean_site's_neighbours": {"Si": 4}, "electron's_potential_energy_at_the_clean_site_over_the_far_atoms'_eV": -0.7, "nearest_atoms": "4 Si at 2.46–2.60 Å", "ang_off_its_site": 0.01, "host_atoms_that_moved_over_0.3_bonds": 0, "Lowdin_charge_e": -0.06, "moment_added_to_the_cell_muB": 0.0, "atoms": ["Ge 0.00 0.00 0.00", "Si 0.00 -1.50 1.95", "Si 0.00 -1.49 -1.95", "Si 2.30 1.23 0.00", "Si -2.30 1.23 0.00", "Si 0.00 -0.02 3.86", "Si 0.00 -0.01 -3.86", "Si 1.97 -2.94 1.93", "Si -1.97 -2.94 1.93", "Si 1.96 -2.94 -1.93", "Si -1.97 -2.94 -1.93", "Si 2.66 2.56 1.93", "Si 2.66 2.56 -1.93", "Si -2.66 2.56 1.93", "Si -2.66 2.56 -1.93", "Si 4.16 -0.25 0.00", "Si -4.16 -0.25 0.00"]}, "in_the_perfect_crystal": {"nearest_atoms": "4 Si at 2.39 Å", "ang_off_its_site": 0.0, "host_atoms_that_moved_over_0.3_bonds": 0, "Lowdin_charge_e": -0.08, "moment_added_to_the_cell_muB": 0.0, "relaxation_volume_from_the_cell's_pressure_ang3": 2.2, "atoms": ["Ge 0.00 0.00 0.00", "Si 1.13 -0.80 1.95", "Si 1.13 -0.80 -1.95", "Si 0.00 2.39 0.00", "Si -2.26 -0.80 0.00", "Si 0.00 0.00 3.86", "Si 0.00 0.00 -3.86", "Si -3.34 0.00 -1.93", "Si -3.34 0.00 1.93", "Si 1.11 -3.15 1.93", "Si 1.11 -3.15 -1.93", "Si 3.34 0.00 1.93", "Si 3.34 0.00 -1.93", "Si 2.23 3.15 0.00", "Si -1.11 3.15 -1.93", "Si -2.23 -3.15 0.00", "Si -1.11 3.15 1.93"]}}, "notes_on_the_results": {"doubts": ["So whatever happens over about 5 Å from a core may owe more to the cell than to a lone dislocation."]}, "run_times": ["r²SCAN relaxation of the host alone in the dipole's cell, with a search for lower electronic states, in our DFT code (560 atoms): 302 s on 32 vCPUs (AMD EPYC).", "a search of a defect's sites and shapes, with the learned potential PET-MAD, 2 runs (560 to 576 atoms): 204 to 240 s each on 16 vCPUs (AMD EPYC).", "r²SCAN relaxation of the defect in the dipole's cell, with a search for lower electronic states, in our DFT code, 9 runs (560 atoms): 374 to 1,010 s each on 32 vCPUs (AMD EPYC, Intel Xeon).", "relaxations with a learned potential, and not DFT, 6 runs (560 to 576 atoms): 3 to 7 s each on one shared H100.", "HSE06 single point of the defect in the dipole's cell, with a search for lower electronic states, in our DFT code (560 atoms): 41 s on one H200.", "HSE06 single point of the host alone in the dipole's cell, with a search for lower electronic states, in our DFT code (560 atoms): 49 s on one H100.", "r²SCAN relaxation of carriers that the clean core traps, in the dipole's cell, with a search for lower electronic states, in our DFT code, 2 runs (560 atoms): 529 to 591 s each on 32 vCPUs (AMD EPYC).", "dielectric-dependent r²SCAN hybrid single point of the defect in the dipole's cell, with a search for lower electronic states, in our DFT code (560 atoms): 59 s on one H100.", "dielectric-dependent r²SCAN hybrid single point of the host alone in the dipole's cell, with a search for lower electronic states, in our DFT code (560 atoms): 56 s on one H200.", "r²SCAN relaxation of the host alone in the perfect supercell, with a search for lower electronic states, in our DFT code (576 atoms): 321 s on 32 vCPUs (AMD EPYC).", "r²SCAN relaxation of the defect in the perfect supercell, with a search for lower electronic states, in our DFT code, 3 runs (576 atoms): 422 to 537 s each on 32 vCPUs (AMD EPYC).", "HSE06 single point of the defect in the perfect supercell, with a search for lower electronic states, in our DFT code (576 atoms): 42 s on one H200.", "HSE06 single point of the host alone in the perfect supercell, with a search for lower electronic states, in our DFT code (576 atoms): 47 s on one H100.", "dielectric-dependent r²SCAN hybrid single point of the defect in the perfect supercell, with a search for lower electronic states, in our DFT code (576 atoms): 61 s on one H200.", "dielectric-dependent r²SCAN hybrid single point of the host alone in the perfect supercell, with a search for lower electronic states, in our DFT code (576 atoms): 56 s on one H200.", "HSE06 single point of the defect in the dipole's cell, with a search for lower electronic states, in our DFT code (560 atoms): 47 s on one H100."]}